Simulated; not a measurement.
{"formula": "Ta5Ge3", "space_group": "I4/mcm", "property": "plasma frequency and Fermi velocity", "method": {"name": "r²SCAN", "program": "The DFT code and BoltzTraP2 26.3.1", "known_error": "In our tests on 28 metals, its plasma frequencies missed the measured ones by 13% in the median and were mostly too high, most of all in the magnets Fe and FeSn, at 1.7 and 2.6 times the measured."}, "notes": ["BoltzTraP2 interpolated the bands from 1380 irreducible k-points. The sums over the Fermi surface are at 300 K, without spin–orbit coupling. The plasma frequency is Drude's, unscreened. All electrons are taken to have one mean free path λ, which isn't calculated. Correlations that make electrons heavier are left out."], "structure": {"cell": {"a": 10.106, "c": 5.16}, "sites": [["Ta", "4b", 0, 0.5, 0.25], ["Ta", "16k", 0.0745, 0.2231, 0], ["Ge", "4a", 0, 0, 0.25], ["Ge", "8h", 0.1667, 0.6667, 0]], "relaxed_in": "r²SCAN", "starting_structure": "a calculated one from the Materials Project"}, "values": {"plasma_frequency_eV": 2.49, "rms_fermi_velocity_1e5_m_per_s": 3.11, "resistivity_times_mean_free_path_1e-16_ohm_m2": 27.5, "lowest_plasma_frequency_eV": 2.27, "highest_plasma_frequency_eV": 2.87, "resistivity_times_mean_free_path_along_best_axis_1e-16_ohm_m2": 23.7, "resistivity_times_mean_free_path_along_worst_axis_1e-16_ohm_m2": 29.9}, "ground_state": {"method": "r²SCAN", "program": "dft", "energy_above_hull_meV_per_atom": 21, "magnetic_order": "none"}, "notes_on_the_results": {"notes": ["The plasma frequency is 2.27 eV in the ab plane and 2.87 along c, with a root mean square of 2.49.", "The resistivity times λ is 29.9 × 10⁻¹⁶ Ω m² in the ab plane and 23.7 along c, with a harmonic mean of 27.5.", "The remaining notes are on the crystal's structure and ground state.", "The crystal lies 21 meV per atom above another structure of this formula, one from our own calculations in space group I4/mcm too but with its atoms arranged differently.", "Spin–orbit coupling takes the ground state's density of states at the Fermi level from 0.41 to 0.32 per eV per atom."]}, "run_times": {"this_property": ["r²SCAN single point with band energies, 10 runs (16 atoms, 160 k-points): from 16 s (bands at 42 k-points) to 1.9 min (bands at 690 k-points) on 16 vCPUs, summing to 9.2 min.", "BoltzTraP2, band interpolation and Boltzmann transport, 5 runs (16 atoms, 8 bands): from 4 s (42 irreducible k-points) to 15 s (1,380 irreducible k-points) on 4 vCPUs (Intel Xeon), summing to 34 s.", "Together these used 2.5 vCPU-hours."]}}